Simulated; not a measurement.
{"material": "amorphous Ta₀.₉In₀.₁O₂.₄ on GaN", "family": "amorphous insulators on GaN and silicon carbide", "design": {"channel": "GaN", "host": "Ta", "guest": "In", "share": 0.1, "nitrogen": 0}, "what": "one periodic stack of amorphous Ta₀.₉In₀.₁O₂.₄ and GaN(0001), with two interfaces", "formula": "Ga120In3Ta27H18N120O81", "method": "Quenched from the melt with the learned potential PET-MAD, and partly relaxed in r²SCAN with the channel's inner planes held. The barriers use this stack's line-up, HSE06 edges for the channel, and dielectric-dependent PBE0 edges for the vibrating glass. The channel is two mirrored halves, whose backs are capped with hydrogen and face each other across a gap.", "check_against_measurements": {"summary": "Barriers for holes were compared with 18 photoemission values from three groups, mostly of simple oxides on GaN. A change of insulator within one group's values was 0.63 eV off, against 1.03 eV for predicting no change, but among the metal oxides alone it was hardly better than predicting no change. Barriers for electrons failed the same check (1.6 eV off, no better than no change), and oxynitrides, the interface's own dipole and the other properties are unchecked.", "properties": {"barrier for holes": {"bar": "missed, with an error in a change of 0.63 eV, where 0.5 was allowed and predicting no change gives 1.03", "least_change_taken_as_resolved": "0.65 eV"}}, "failed": {"barrier for electrons": "an error in a change of 1.63 eV, against a bar of 0.50 and 1.60 for predicting no change"}}, "known_limit": "Against 12 measured cases on GaN and SiC, ten of this method's conduction edges were within about 0.8 eV, as often high as low. MgO's was about 3 eV too low, and that of an oxide of Al and Ti 1.5 eV too high. So a change in the barrier for electrons between insulators was no better than predicting none.", "caveats": ["By our own rule, a cell is partly crystallised if its cations' strongest Bragg peak is over half a perfect crystal's. Glassy ones have 0.15 to 0.4 of it, and some lie between.", "The hybrid's gaps of these glasses can miss those of real films by about 2 eV either way. Silica's is 9.9 eV against a measured 8.9 (Afanas'ev and Stesmans, 2000), and MgO's barriers on GaN are 2.3 eV for holes and 0.1 for electrons, against a measured 1.2 and 2.8 (Supardan and colleagues, 2019)."], "against_photoemission": "This very pair wasn't compared. In the check's Ta₂O₅ on GaN, the insulator's conduction edge over the channel's valence edge is 0.78 eV above one group's measured value, and the barrier for holes is 0.44 eV above one group's measured value. This design may miss by another amount.", "quench_ps": 13.8, "partly_crystallised": false, "strongest_bragg_peak_of_the_cations": 0.286, "barriers_ev": {"electrons": 1.797, "holes": 0.559}, "r2scan_gap_at_one_k_point_ev": 1.925, "largest_force_left_ev_angstrom": 0.093, "structure_from_learned_potential": {"lattice_angstrom": [[9.567, 5.524, 0.0], [-9.567, 5.524, 0.0], [0.0, 0.0, 47.33]], "sites_fractional": [["Ga", 0.9946, 0.5012, 0.5929], ["Ga", 0.1639, 0.8319, 0.5931], ["Ga", 0.9955, 1.0, 0.5937], ["Ga", 0.1625, 0.3341, 0.5915], ["Ga", 0.3263, 0.6662, 0.5936], ["Ga", 0.3301, 0.1656, 0.5937], ["Ga", 0.493, 0.5009, 0.592], ["Ga", 0.6639, 0.8331, 0.5906], ["Ga", 0.4956, 0.0017, 0.5936], ["Ga", 0.6633, 0.3357, 0.5913], ["Ga", 0.8268, 0.6656, 0.5915], ["Ga", 0.8257, 0.1636, 0.5928], ["N", 0.1615, 0.665, 0.5787], ["N", 0.3285, 0.9993, 0.5792], ["N", 0.1632, 0.1651, 0.5801], ["N", 0.3288, 0.5022, 0.5784], ["N", 0.4951, 0.8338, 0.5803], ["N", 0.4947, 0.3345, 0.5793], ["N", 0.6609, 0.6652, 0.578], ["N", 0.8314, 0.0004, 0.5784], ["N", 0.6628, 0.1678, 0.5789], ["N", 0.8292, 0.5005, 0.5783], ["N", 0.9965, 0.8337, 0.5803], ["N", 0.9926, 0.3321, 0.58], ["Ga", 0.1662, 0.6664, 0.538], ["Ga", 0.3328, 1.0, 0.5383], ["Ga", 0.1665, 0.1662, 0.5384], ["Ga", 0.3331, 0.5009, 0.5377], ["Ga", 0.4987, 0.8334, 0.5384], ["Ga", 0.499, 0.3334, 0.538], ["Ga", 0.6659, 0.6661, 0.5374], ["Ga", 0.8337, 0.0004, 0.5377], ["Ga", 0.6662, 0.1665, 0.538], ["Ga", 0.8331, 0.4999, 0.5376], ["Ga", 0.0001, 0.8337, 0.5384], ["Ga", 0.9986, 0.3333, 0.5383], ["N", 0.0, 0.5, 0.5244], ["N", 0.1667, 0.8333, 0.5244], ["N", 0.0, 0.0, 0.5244], ["N", 0.1667, 0.3333, 0.5244], ["N", 0.3333, 0.6667, 0.5244], ["N", 0.3333, 0.1667, 0.5244], ["N", 0.5, 0.5, 0.5244], ["N", 0.6667, 0.8333, 0.5244], ["N", 0.5, 0.0, 0.5244], ["N", 0.6667, 0.3333, 0.5244], ["N", 0.8333, 0.6667, 0.5244], ["N", 0.8333, 0.1667, 0.5244], ["Ga", 0.0, 0.5, 0.4831], ["Ga", 0.1667, 0.8333, 0.4831], ["Ga", 0.0, 0.0, 0.4831], ["Ga", 0.1667, 0.3333, 0.4831], ["Ga", 0.3333, 0.6667, 0.4831], ["Ga", 0.3333, 0.1667, 0.4831], ["Ga", 0.5, 0.5, 0.4831], ["Ga", 0.6667, 0.8333, 0.4831], ["Ga", 0.5, 0.0, 0.4831], ["Ga", 0.6667, 0.3333, 0.4831], ["Ga", 0.8333, 0.6667, 0.4831], ["Ga", 0.8333, 0.1667, 0.4831], ["N", 0.1667, 0.6667, 0.4695], ["N", 0.3333, 1.0, 0.4695], ["N", 0.1667, 0.1667, 0.4695], ["N", 0.3333, 0.5, 0.4695], ["N", 0.5, 0.8333, 0.4695], ["N", 0.5, 0.3333, 0.4695], ["N", 0.6667, 0.6667, 0.4695], ["N", 0.8333, 1.0, 0.4695], ["N", 0.6667, 0.1667, 0.4695], ["N", 0.8333, 0.5, 0.4695], ["N", 0.0, 0.8333, 0.4695], ["N", 1.0, 0.3333, 0.4695], ["Ga", 0.1667, 0.6667, 0.4282], ["Ga", 0.3333, 1.0, 0.4282], ["Ga", 0.1667, 0.1667, 0.4282], ["Ga", 0.3333, 0.5, 0.4282], ["Ga", 0.5, 0.8333, 0.4282], ["Ga", 0.5, 0.3333, 0.4282], ["Ga", 0.6667, 0.6667, 0.4282], ["Ga", 0.8333, 1.0, 0.4282], ["Ga", 0.6667, 0.1667, 0.4282], ["Ga", 0.8333, 0.5, 0.4282], ["Ga", 0.0, 0.8333, 0.4282], ["Ga", 1.0, 0.3333, 0.4282], ["N", 0.0, 0.5, 0.4147], ["N", 0.1667, 0.8333, 0.4147], ["N", 0.0, 0.0, 0.4147], ["N", 0.1667, 0.3333, 0.4147], ["N", 0.3333, 0.6667, 0.4147], ["N", 0.3333, 0.1667, 0.4147], ["N", 0.5, 0.5, 0.4147], ["N", 0.6667, 0.8333, 0.4147], ["N", 0.5, 0.0, 0.4147], ["N", 0.6667, 0.3333, 0.4147], ["N", 0.8333, 0.6667, 0.4147], ["N", 0.8333, 0.1667, 0.4147], ["Ga", 0.0, 0.5, 0.3733], ["Ga", 0.1667, 0.8333, 0.3733], ["Ga", 0.0, 0.0, 0.3733], ["Ga", 0.1667, 0.3333, 0.3733], ["Ga", 0.3333, 0.6667, 0.3733], ["Ga", 0.3333, 0.1667, 0.3733], ["Ga", 0.5, 0.5, 0.3733], ["Ga", 0.6667, 0.8333, 0.3733], ["Ga", 0.5, 0.0, 0.3733], ["Ga", 0.6667, 0.3333, 0.3733], ["Ga", 0.8333, 0.6667, 0.3733], ["Ga", 0.8333, 0.1667, 0.3733], ["N", 0.1667, 0.6667, 0.3598], ["N", 0.3333, 1.0, 0.3598], ["N", 0.1667, 0.1667, 0.3598], ["N", 0.3333, 0.5, 0.3598], ["N", 0.5, 0.8333, 0.3598], ["N", 0.5, 0.3333, 0.3598], ["N", 0.6667, 0.6667, 0.3598], ["N", 0.8333, 1.0, 0.3598], ["N", 0.6667, 0.1667, 0.3598], ["N", 0.8333, 0.5, 0.3598], ["N", 0.0, 0.8333, 0.3598], ["N", 1.0, 0.3333, 0.3598], ["H", 0.3333, 1.0, 0.3382], ["H", 0.1667, 0.1667, 0.3382], ["H", 0.3333, 0.5, 0.3382], ["H", 0.5, 0.8333, 0.3382], ["H", 0.6667, 0.6667, 0.3382], ["H", 0.6667, 0.1667, 0.3382], ["H", 0.8333, 0.5, 0.3382], ["H", 0.0, 0.8333, 0.3382], ["H", 1.0, 0.3333, 0.3382], ["Ga", 0.0125, 0.5043, 0.0012], ["Ga", 0.1734, 0.8352, 0.0009], ["Ga", 0.0073, 0.0072, 0.9997], ["Ga", 0.1721, 0.3353, 0.0006], ["Ga", 0.3414, 0.6739, 0.002], ["Ga", 0.3383, 0.1705, 0.9991], ["Ga", 0.5074, 0.5035, 0.9988], ["Ga", 0.6703, 0.8404, 0.9992], ["Ga", 0.5072, 0.0028, 0.999], ["Ga", 0.6672, 0.3308, 0.0011], ["Ga", 0.838, 0.6697, 0.0066], ["Ga", 0.8406, 0.1729, 0.0004], ["N", 0.1726, 0.6706, 0.0155], ["N", 0.3397, 0.0053, 0.0124], ["N", 0.1738, 0.1695, 0.014], ["N", 0.3412, 0.5037, 0.0126], ["N", 0.5074, 0.8394, 0.015], ["N", 0.5027, 0.3366, 0.0138], ["N", 0.671, 0.6715, 0.0129], ["N", 0.8398, 0.0041, 0.0128], ["N", 0.6725, 0.1689, 0.0139], ["N", 0.8386, 0.5011, 0.0123], ["N", 0.0048, 0.8379, 0.0132], ["N", 0.0073, 0.337, 0.015], ["Ga", 0.1676, 0.6671, 0.0557], ["Ga", 0.3352, 0.0015, 0.0543], ["Ga", 0.1681, 0.1674, 0.0549], ["Ga", 0.3342, 0.5003, 0.0544], ["Ga", 0.5011, 0.8347, 0.0552], ["Ga", 0.4994, 0.3334, 0.0548], ["Ga", 0.665, 0.6673, 0.0552], ["Ga", 0.8341, 0.0007, 0.0544], ["Ga", 0.6672, 0.166, 0.0548], ["Ga", 0.834, 0.4983, 0.0553], ["Ga", 0.0025, 0.836, 0.0555], ["Ga", 0.001, 0.3333, 0.0554], ["N", 0.0, 0.5, 0.0684], ["N", 0.1667, 0.8333, 0.0684], ["N", 0.0, 0.0, 0.0684], ["N", 0.1667, 0.3333, 0.0684], ["N", 0.3333, 0.6667, 0.0684], ["N", 0.3333, 0.1667, 0.0684], ["N", 0.5, 0.5, 0.0684], ["N", 0.6667, 0.8333, 0.0684], ["N", 0.5, 0.0, 0.0684], ["N", 0.6667, 0.3333, 0.0684], ["N", 0.8333, 0.6667, 0.0684], ["N", 0.8333, 0.1667, 0.0684], ["Ga", 0.0, 0.5, 0.1097], ["Ga", 0.1667, 0.8333, 0.1097], ["Ga", 0.0, 0.0, 0.1097], ["Ga", 0.1667, 0.3333, 0.1097], ["Ga", 0.3333, 0.6667, 0.1097], ["Ga", 0.3333, 0.1667, 0.1097], ["Ga", 0.5, 0.5, 0.1097], ["Ga", 0.6667, 0.8333, 0.1097], ["Ga", 0.5, 0.0, 0.1097], ["Ga", 0.6667, 0.3333, 0.1097], ["Ga", 0.8333, 0.6667, 0.1097], ["Ga", 0.8333, 0.1667, 0.1097], ["N", 0.1667, 0.6667, 0.1233], ["N", 0.3333, 1.0, 0.1233], ["N", 0.1667, 0.1667, 0.1233], ["N", 0.3333, 0.5, 0.1233], ["N", 0.5, 0.8333, 0.1233], ["N", 0.5, 0.3333, 0.1233], ["N", 0.6667, 0.6667, 0.1233], ["N", 0.8333, 1.0, 0.1233], ["N", 0.6667, 0.1667, 0.1233], ["N", 0.8333, 0.5, 0.1233], ["N", 0.0, 0.8333, 0.1233], ["N", 1.0, 0.3333, 0.1233], ["Ga", 0.1667, 0.6667, 0.1646], ["Ga", 0.3333, 1.0, 0.1646], ["Ga", 0.1667, 0.1667, 0.1646], ["Ga", 0.3333, 0.5, 0.1646], ["Ga", 0.5, 0.8333, 0.1646], ["Ga", 0.5, 0.3333, 0.1646], ["Ga", 0.6667, 0.6667, 0.1646], ["Ga", 0.8333, 1.0, 0.1646], ["Ga", 0.6667, 0.1667, 0.1646], ["Ga", 0.8333, 0.5, 0.1646], ["Ga", 0.0, 0.8333, 0.1646], ["Ga", 1.0, 0.3333, 0.1646], ["N", 0.0, 0.5, 0.1781], ["N", 0.1667, 0.8333, 0.1781], ["N", 0.0, 0.0, 0.1781], ["N", 0.1667, 0.3333, 0.1781], ["N", 0.3333, 0.6667, 0.1781], ["N", 0.3333, 0.1667, 0.1781], ["N", 0.5, 0.5, 0.1781], ["N", 0.6667, 0.8333, 0.1781], ["N", 0.5, 0.0, 0.1781], ["N", 0.6667, 0.3333, 0.1781], ["N", 0.8333, 0.6667, 0.1781], ["N", 0.8333, 0.1667, 0.1781], ["Ga", 0.0, 0.5, 0.2195], ["Ga", 0.1667, 0.8333, 0.2195], ["Ga", 0.0, 0.0, 0.2195], ["Ga", 0.1667, 0.3333, 0.2195], ["Ga", 0.3333, 0.6667, 0.2195], ["Ga", 0.3333, 0.1667, 0.2195], ["Ga", 0.5, 0.5, 0.2195], ["Ga", 0.6667, 0.8333, 0.2195], ["Ga", 0.5, 0.0, 0.2195], ["Ga", 0.6667, 0.3333, 0.2195], ["Ga", 0.8333, 0.6667, 0.2195], ["Ga", 0.8333, 0.1667, 0.2195], ["N", 0.1667, 0.6667, 0.233], ["N", 0.3333, 1.0, 0.233], ["N", 0.1667, 0.1667, 0.233], ["N", 0.3333, 0.5, 0.233], ["N", 0.5, 0.8333, 0.233], ["N", 0.5, 0.3333, 0.233], ["N", 0.6667, 0.6667, 0.233], ["N", 0.8333, 1.0, 0.233], ["N", 0.6667, 0.1667, 0.233], ["N", 0.8333, 0.5, 0.233], ["N", 0.0, 0.8333, 0.233], ["N", 1.0, 0.3333, 0.233], ["H", 0.3333, 1.0, 0.2546], ["H", 0.1667, 0.1667, 0.2546], ["H", 0.3333, 0.5, 0.2546], ["H", 0.5, 0.8333, 0.2546], ["H", 0.6667, 0.6667, 0.2546], ["H", 0.6667, 0.1667, 0.2546], ["H", 0.8333, 0.5, 0.2546], ["H", 0.0, 0.8333, 0.2546], ["H", 1.0, 0.3333, 0.2546], ["O", 0.3417, 0.3466, 0.9171], ["O", 0.938, 0.071, 0.8578], ["O", 0.6688, 0.9865, 0.9068], ["O", 0.6758, 0.3146, 0.7876], ["Ta", 0.0153, 0.3446, 0.9388], ["O", 0.6292, 0.3541, 0.9077], ["Ta", 0.9457, 0.1484, 0.7259], ["Ta", 0.3718, 0.5292, 0.901], ["O", 0.3005, 0.6535, 0.6326], ["O", 0.1735, 0.8158, 0.6312], ["O", 0.6684, 0.0058, 0.8357], ["Ta", 0.8338, 0.001, 0.653], ["O", 0.6629, 0.3426, 0.6312], ["O", 0.6871, 0.8275, 0.6294], ["O", 0.334, 0.8972, 0.8064], ["O", 0.3948, 0.3143, 0.7379], ["Ta", 0.0792, 0.4281, 0.7823], ["O", 0.8445, 0.9887, 0.7457], ["O", 0.0382, 0.3045, 0.7528], ["Ta", 0.7066, 0.8925, 0.7783], ["O", 0.6814, 0.043, 0.7799], ["Ta", 0.1738, 0.772, 0.7839], ["O", 0.1581, 0.6312, 0.8171], ["O", 0.0627, 0.6894, 0.9139], ["O", 0.1794, 0.8018, 0.867], ["O", 0.7649, 0.2226, 0.8686], ["Ta", 0.7939, 0.3841, 0.8848], ["O", 0.5423, 0.5472, 0.8841], ["O", 0.7734, 0.3565, 0.6789], ["O", 0.996, 0.6477, 0.677], ["Ta", 0.5182, 0.3461, 0.9394], ["O", 0.8775, 0.2199, 0.963], ["O", 0.5305, 0.1632, 0.8353], ["O", 0.8531, 0.7363, 0.9092], ["Ta", 0.5476, 0.3203, 0.7641], ["O", 0.3838, 0.1731, 0.7855], ["O", 0.5281, 0.7466, 0.7956], ["O", 0.5425, 0.09, 0.6861], ["O", 0.9394, 0.8033, 0.86], ["In", 0.552, 0.7395, 0.7135], ["O", 0.1772, 0.3573, 0.6293], ["O", 0.6607, 0.8492, 0.9612], ["O", 0.342, 0.1942, 0.958], ["O", 0.5082, 0.1371, 0.7381], ["O", 0.9751, 0.5224, 0.6311], ["Ta", 0.1634, 0.6309, 0.8558], ["Ta", 0.5454, 0.8801, 0.9361], ["O", 0.7268, 0.8315, 0.6795], ["Ta", 0.4519, 0.5825, 0.7734], ["O", 0.3564, 0.8261, 0.918], ["Ta", 0.6435, 0.663, 0.6548], ["Ta", 0.2901, 0.4812, 0.6569], ["O", 0.1624, 0.3141, 0.9618], ["O", 0.9903, 0.4974, 0.8668], ["O", 0.1153, 0.1536, 0.7197], ["O", 0.2752, 0.3401, 0.6804], ["Ta", 0.6698, 0.2483, 0.7114], ["O", 0.9045, 0.1105, 0.6856], ["Ta", 0.1623, 0.1623, 0.935], ["In", 0.0048, 0.9618, 0.8285], ["O", 0.6408, 0.7317, 0.7515], ["Ta", 0.8358, 0.5208, 0.6574], ["O", 0.8405, 0.9081, 0.8032], ["Ta", 0.3624, 0.0738, 0.818], ["Ta", 0.2078, 0.6961, 0.9399], ["O", 0.9415, 0.3243, 0.8079], ["Ta", 0.1754, 0.6961, 0.659], ["O", 0.0611, 0.512, 0.9634], ["O", 0.4758, 0.6226, 0.6768], ["O", 0.8932, 0.3825, 0.9168], ["O", 0.1988, 0.5131, 0.9206], ["O", 0.2124, 0.0659, 0.8382], ["O", 0.484, 0.5286, 0.631], ["O", 0.5435, 0.5002, 0.9598], ["O", 0.3566, 0.71, 0.9643], ["O", 0.1715, 0.5274, 0.6759], ["O", 0.5403, 0.4757, 0.7805], ["Ta", 0.7373, 0.6728, 0.8776], ["O", 0.6268, 0.3085, 0.9633], ["O", 0.8039, 0.2126, 0.7247], ["O", 0.3598, 0.1743, 0.6322], ["O", 0.8016, 0.1208, 0.6311], ["O", 0.7659, 0.5238, 0.8648], ["O", 0.7073, 0.5675, 0.6775], ["O", 0.5284, 0.0039, 0.9608], ["O", 0.5051, 0.0346, 0.6314], ["Ta", 0.0518, 0.8268, 0.8932], ["O", 0.2597, 0.8599, 0.7492], ["O", 0.2756, 0.0391, 0.7038], ["O", 0.0625, 0.8361, 0.7958], ["O", 0.0475, 0.0328, 0.9615], ["O", 0.0723, 0.5829, 0.7675], ["O", 0.1649, 0.8068, 0.9633], ["O", 0.2665, 0.4765, 0.7914], ["O", 0.2945, 0.8179, 0.6861], ["O", 0.7054, 0.8197, 0.8674], ["O", 0.2976, 0.58, 0.8684], ["In", 0.7175, 0.1871, 0.8123], ["O", 0.4854, 0.6844, 0.9202], ["O", 0.5119, 0.8929, 0.724], ["Ta", 0.5128, 0.1866, 0.6514], ["Ta", 0.385, 0.9538, 0.7177], ["O", 0.4824, 0.2786, 0.6839], ["O", 0.3814, 0.5849, 0.7387], ["O", 0.6796, 0.3968, 0.7329], ["O", 0.7894, 0.6398, 0.63], ["Ta", 0.7582, 0.0168, 0.8681], ["Ta", 0.3071, 0.2233, 0.7059], ["O", 0.9777, 0.0014, 0.6333], ["O", 0.0448, 0.2137, 0.9157], ["O", 0.1401, 0.0071, 0.9092]]}, "structure_after_r2scan": {"lattice_angstrom": [[9.567, 5.524, 0.0], [-9.567, 5.524, 0.0], [0.0, 0.0, 47.33]], "sites_fractional": [["Ga", 0.9944, 0.5007, 0.593], ["Ga", 0.1643, 0.8311, 0.5936], ["Ga", 0.9965, 1.0, 0.594], ["Ga", 0.1634, 0.3339, 0.5914], ["Ga", 0.326, 0.6654, 0.5939], ["Ga", 0.3313, 0.166, 0.594], ["Ga", 0.4935, 0.501, 0.5919], ["Ga", 0.6649, 0.833, 0.5905], ["Ga", 0.4973, 0.0028, 0.5939], ["Ga", 0.6633, 0.3354, 0.591], ["Ga", 0.827, 0.665, 0.5916], ["Ga", 0.8267, 0.1632, 0.5927], ["N", 0.1617, 0.6647, 0.5789], ["N", 0.3292, 0.9991, 0.5797], ["N", 0.1643, 0.1648, 0.5802], ["N", 0.3294, 0.5025, 0.5784], ["N", 0.4956, 0.8339, 0.5806], ["N", 0.4948, 0.3344, 0.5792], ["N", 0.6616, 0.6649, 0.578], ["N", 0.8325, 0.0003, 0.5784], ["N", 0.6639, 0.1679, 0.5789], ["N", 0.8295, 0.5005, 0.5783], ["N", 0.997, 0.8334, 0.5805], ["N", 0.9935, 0.3322, 0.58], ["Ga", 0.1662, 0.6664, 0.5382], ["Ga", 0.3329, 0.9999, 0.5386], ["Ga", 0.1666, 0.166, 0.5385], ["Ga", 0.3332, 0.5011, 0.5378], ["Ga", 0.4986, 0.8334, 0.5386], ["Ga", 0.4989, 0.3334, 0.5381], ["Ga", 0.666, 0.666, 0.5374], ["Ga", 0.834, 0.0005, 0.5377], ["Ga", 0.6663, 0.1665, 0.538], ["Ga", 0.8332, 0.5001, 0.5376], ["Ga", 0.0001, 0.8337, 0.5387], ["Ga", 0.9988, 0.3334, 0.5384], ["N", 0.0, 0.5, 0.5244], ["N", 0.1667, 0.8333, 0.5244], ["N", 0.0, 0.0, 0.5244], ["N", 0.1667, 0.3333, 0.5244], ["N", 0.3333, 0.6667, 0.5244], ["N", 0.3333, 0.1667, 0.5244], ["N", 0.5, 0.5, 0.5244], ["N", 0.6667, 0.8333, 0.5244], ["N", 0.5, 0.0, 0.5244], ["N", 0.6667, 0.3333, 0.5244], ["N", 0.8333, 0.6667, 0.5244], ["N", 0.8333, 0.1667, 0.5244], ["Ga", 0.0, 0.5, 0.4831], ["Ga", 0.1667, 0.8333, 0.4831], ["Ga", 0.0, 0.0, 0.4831], ["Ga", 0.1667, 0.3333, 0.4831], ["Ga", 0.3333, 0.6667, 0.4831], ["Ga", 0.3333, 0.1667, 0.4831], ["Ga", 0.5, 0.5, 0.4831], ["Ga", 0.6667, 0.8333, 0.4831], ["Ga", 0.5, 0.0, 0.4831], ["Ga", 0.6667, 0.3333, 0.4831], ["Ga", 0.8333, 0.6667, 0.4831], ["Ga", 0.8333, 0.1667, 0.4831], ["N", 0.1667, 0.6667, 0.4695], ["N", 0.3333, 1.0, 0.4695], ["N", 0.1667, 0.1667, 0.4695], ["N", 0.3333, 0.5, 0.4695], ["N", 0.5, 0.8333, 0.4695], ["N", 0.5, 0.3333, 0.4695], ["N", 0.6667, 0.6667, 0.4695], ["N", 0.8333, 1.0, 0.4695], ["N", 0.6667, 0.1667, 0.4695], ["N", 0.8333, 0.5, 0.4695], ["N", 0.0, 0.8333, 0.4695], ["N", 1.0, 0.3333, 0.4695], ["Ga", 0.1667, 0.6667, 0.4282], ["Ga", 0.3333, 1.0, 0.4282], ["Ga", 0.1667, 0.1667, 0.4282], ["Ga", 0.3333, 0.5, 0.4282], ["Ga", 0.5, 0.8333, 0.4282], ["Ga", 0.5, 0.3333, 0.4282], ["Ga", 0.6667, 0.6667, 0.4282], ["Ga", 0.8333, 1.0, 0.4282], ["Ga", 0.6667, 0.1667, 0.4282], ["Ga", 0.8333, 0.5, 0.4282], ["Ga", 0.0, 0.8333, 0.4282], ["Ga", 1.0, 0.3333, 0.4282], ["N", 0.0, 0.5, 0.4147], ["N", 0.1667, 0.8333, 0.4147], ["N", 0.0, 0.0, 0.4147], ["N", 0.1667, 0.3333, 0.4147], ["N", 0.3333, 0.6667, 0.4147], ["N", 0.3333, 0.1667, 0.4147], ["N", 0.5, 0.5, 0.4147], ["N", 0.6667, 0.8333, 0.4147], ["N", 0.5, 0.0, 0.4147], ["N", 0.6667, 0.3333, 0.4147], ["N", 0.8333, 0.6667, 0.4147], ["N", 0.8333, 0.1667, 0.4147], ["Ga", 0.0, 0.5, 0.3733], ["Ga", 0.1667, 0.8333, 0.3733], ["Ga", 0.0, 0.0, 0.3733], ["Ga", 0.1667, 0.3333, 0.3733], ["Ga", 0.3333, 0.6667, 0.3733], ["Ga", 0.3333, 0.1667, 0.3733], ["Ga", 0.5, 0.5, 0.3733], ["Ga", 0.6667, 0.8333, 0.3733], ["Ga", 0.5, 0.0, 0.3733], ["Ga", 0.6667, 0.3333, 0.3733], ["Ga", 0.8333, 0.6667, 0.3733], ["Ga", 0.8333, 0.1667, 0.3733], ["N", 0.1667, 0.6667, 0.3598], ["N", 0.3333, 1.0, 0.3598], ["N", 0.1667, 0.1667, 0.3598], ["N", 0.3333, 0.5, 0.3598], ["N", 0.5, 0.8333, 0.3598], ["N", 0.5, 0.3333, 0.3598], ["N", 0.6667, 0.6667, 0.3598], ["N", 0.8333, 1.0, 0.3598], ["N", 0.6667, 0.1667, 0.3598], ["N", 0.8333, 0.5, 0.3598], ["N", 0.0, 0.8333, 0.3598], ["N", 1.0, 0.3333, 0.3598], ["H", 0.3333, 1.0, 0.3382], ["H", 0.1667, 0.1667, 0.3382], ["H", 0.3333, 0.5, 0.3382], ["H", 0.5, 0.8333, 0.3382], ["H", 0.6667, 0.6667, 0.3382], ["H", 0.6667, 0.1667, 0.3382], ["H", 0.8333, 0.5, 0.3382], ["H", 0.0, 0.8333, 0.3382], ["H", 1.0, 0.3333, 0.3382], ["Ga", 0.0101, 0.5002, 0.001], ["Ga", 0.1712, 0.831, 0.0006], ["Ga", 0.0048, 0.0033, 0.9996], ["Ga", 0.1695, 0.3311, 0.0], ["Ga", 0.3393, 0.6701, 0.0015], ["Ga", 0.3353, 0.1661, 0.9989], ["Ga", 0.5052, 0.4994, 0.9983], ["Ga", 0.6678, 0.8358, 0.9989], ["Ga", 0.505, 0.999, 0.9985], ["Ga", 0.6643, 0.3267, 0.0006], ["Ga", 0.8365, 0.6668, 0.0059], ["Ga", 0.8382, 0.1691, 0.0004], ["N", 0.1708, 0.6665, 0.0154], ["N", 0.3377, 0.0015, 0.0123], ["N", 0.1716, 0.1661, 0.014], ["N", 0.3391, 0.4997, 0.0123], ["N", 0.5051, 0.8358, 0.0148], ["N", 0.5001, 0.3328, 0.0138], ["N", 0.669, 0.6673, 0.0128], ["N", 0.8371, 0.0002, 0.0128], ["N", 0.67, 0.1651, 0.0138], ["N", 0.8364, 0.4976, 0.0121], ["N", 0.0035, 0.8346, 0.0133], ["N", 0.0056, 0.3335, 0.0149], ["Ga", 0.1676, 0.6667, 0.0555], ["Ga", 0.335, 0.0011, 0.0541], ["Ga", 0.1679, 0.1671, 0.0548], ["Ga", 0.3338, 0.4997, 0.0542], ["Ga", 0.5007, 0.8344, 0.055], ["Ga", 0.499, 0.333, 0.0546], ["Ga", 0.6648, 0.6669, 0.055], ["Ga", 0.8336, 0.0001, 0.0543], ["Ga", 0.6667, 0.1654, 0.0547], ["Ga", 0.8337, 0.4979, 0.0551], ["Ga", 0.0021, 0.8354, 0.0553], ["Ga", 0.0009, 0.3329, 0.0552], ["N", 0.0, 0.5, 0.0684], ["N", 0.1667, 0.8333, 0.0684], ["N", 0.0, 0.0, 0.0684], ["N", 0.1667, 0.3333, 0.0684], ["N", 0.3333, 0.6667, 0.0684], ["N", 0.3333, 0.1667, 0.0684], ["N", 0.5, 0.5, 0.0684], ["N", 0.6667, 0.8333, 0.0684], ["N", 0.5, 0.0, 0.0684], ["N", 0.6667, 0.3333, 0.0684], ["N", 0.8333, 0.6667, 0.0684], ["N", 0.8333, 0.1667, 0.0684], ["Ga", 0.0, 0.5, 0.1097], ["Ga", 0.1667, 0.8333, 0.1097], ["Ga", 0.0, 0.0, 0.1097], ["Ga", 0.1667, 0.3333, 0.1097], ["Ga", 0.3333, 0.6667, 0.1097], ["Ga", 0.3333, 0.1667, 0.1097], ["Ga", 0.5, 0.5, 0.1097], ["Ga", 0.6667, 0.8333, 0.1097], ["Ga", 0.5, 0.0, 0.1097], ["Ga", 0.6667, 0.3333, 0.1097], ["Ga", 0.8333, 0.6667, 0.1097], ["Ga", 0.8333, 0.1667, 0.1097], ["N", 0.1667, 0.6667, 0.1233], ["N", 0.3333, 1.0, 0.1233], ["N", 0.1667, 0.1667, 0.1233], ["N", 0.3333, 0.5, 0.1233], ["N", 0.5, 0.8333, 0.1233], ["N", 0.5, 0.3333, 0.1233], ["N", 0.6667, 0.6667, 0.1233], ["N", 0.8333, 1.0, 0.1233], ["N", 0.6667, 0.1667, 0.1233], ["N", 0.8333, 0.5, 0.1233], ["N", 0.0, 0.8333, 0.1233], ["N", 1.0, 0.3333, 0.1233], ["Ga", 0.1667, 0.6667, 0.1646], ["Ga", 0.3333, 1.0, 0.1646], ["Ga", 0.1667, 0.1667, 0.1646], ["Ga", 0.3333, 0.5, 0.1646], ["Ga", 0.5, 0.8333, 0.1646], ["Ga", 0.5, 0.3333, 0.1646], ["Ga", 0.6667, 0.6667, 0.1646], ["Ga", 0.8333, 1.0, 0.1646], ["Ga", 0.6667, 0.1667, 0.1646], ["Ga", 0.8333, 0.5, 0.1646], ["Ga", 0.0, 0.8333, 0.1646], ["Ga", 1.0, 0.3333, 0.1646], ["N", 0.0, 0.5, 0.1781], ["N", 0.1667, 0.8333, 0.1781], ["N", 0.0, 0.0, 0.1781], ["N", 0.1667, 0.3333, 0.1781], ["N", 0.3333, 0.6667, 0.1781], ["N", 0.3333, 0.1667, 0.1781], ["N", 0.5, 0.5, 0.1781], ["N", 0.6667, 0.8333, 0.1781], ["N", 0.5, 0.0, 0.1781], ["N", 0.6667, 0.3333, 0.1781], ["N", 0.8333, 0.6667, 0.1781], ["N", 0.8333, 0.1667, 0.1781], ["Ga", 0.0, 0.5, 0.2195], ["Ga", 0.1667, 0.8333, 0.2195], ["Ga", 0.0, 0.0, 0.2195], ["Ga", 0.1667, 0.3333, 0.2195], ["Ga", 0.3333, 0.6667, 0.2195], ["Ga", 0.3333, 0.1667, 0.2195], ["Ga", 0.5, 0.5, 0.2195], ["Ga", 0.6667, 0.8333, 0.2195], ["Ga", 0.5, 0.0, 0.2195], ["Ga", 0.6667, 0.3333, 0.2195], ["Ga", 0.8333, 0.6667, 0.2195], ["Ga", 0.8333, 0.1667, 0.2195], ["N", 0.1667, 0.6667, 0.233], ["N", 0.3333, 1.0, 0.233], ["N", 0.1667, 0.1667, 0.233], ["N", 0.3333, 0.5, 0.233], ["N", 0.5, 0.8333, 0.233], ["N", 0.5, 0.3333, 0.233], ["N", 0.6667, 0.6667, 0.233], ["N", 0.8333, 1.0, 0.233], ["N", 0.6667, 0.1667, 0.233], ["N", 0.8333, 0.5, 0.233], ["N", 0.0, 0.8333, 0.233], ["N", 1.0, 0.3333, 0.233], ["H", 0.3333, 1.0, 0.2546], ["H", 0.1667, 0.1667, 0.2546], ["H", 0.3333, 0.5, 0.2546], ["H", 0.5, 0.8333, 0.2546], ["H", 0.6667, 0.6667, 0.2546], ["H", 0.6667, 0.1667, 0.2546], ["H", 0.8333, 0.5, 0.2546], ["H", 0.0, 0.8333, 0.2546], ["H", 1.0, 0.3333, 0.2546], ["O", 0.3312, 0.3301, 0.917], ["O", 0.9209, 0.0516, 0.8577], ["O", 0.6539, 0.9652, 0.9066], ["O", 0.6617, 0.3072, 0.7901], ["Ta", 0.008, 0.3335, 0.9384], ["O", 0.6199, 0.3409, 0.9078], ["Ta", 0.9331, 0.147, 0.7261], ["Ta", 0.3628, 0.5137, 0.8998], ["O", 0.2954, 0.6496, 0.6327], ["O", 0.1685, 0.8107, 0.6317], ["O", 0.6494, 0.9868, 0.8359], ["Ta", 0.8333, 0.0001, 0.6529], ["O", 0.6601, 0.3452, 0.6305], ["O", 0.6886, 0.8268, 0.6291], ["O", 0.3176, 0.8829, 0.8077], ["O", 0.3836, 0.3068, 0.7394], ["Ta", 0.0638, 0.4224, 0.7837], ["O", 0.8328, 0.9847, 0.7452], ["O", 0.0187, 0.3009, 0.7537], ["Ta", 0.6941, 0.886, 0.7779], ["O", 0.67, 0.0378, 0.7799], ["Ta", 0.16, 0.7648, 0.7838], ["O", 0.1437, 0.6165, 0.8174], ["O", 0.0522, 0.6782, 0.9144], ["O", 0.1673, 0.7876, 0.8673], ["O", 0.7534, 0.205, 0.8689], ["Ta", 0.7835, 0.3674, 0.8843], ["O", 0.5272, 0.526, 0.8827], ["O", 0.7501, 0.3418, 0.6778], ["O", 0.9857, 0.6365, 0.6776], ["Ta", 0.5098, 0.3338, 0.9393], ["O", 0.8714, 0.2091, 0.9629], ["O", 0.5149, 0.1458, 0.8371], ["O", 0.8373, 0.7126, 0.908], ["Ta", 0.5352, 0.3118, 0.766], ["O", 0.372, 0.1618, 0.7874], ["O", 0.5134, 0.7402, 0.7945], ["O", 0.5254, 0.0781, 0.687], ["O", 0.9256, 0.7846, 0.8592], ["In", 0.5451, 0.7358, 0.7136], ["O", 0.1781, 0.3534, 0.6291], ["O", 0.6522, 0.834, 0.961], ["O", 0.3344, 0.1822, 0.958], ["O", 0.4963, 0.1296, 0.7392], ["O", 0.9708, 0.5186, 0.6313], ["Ta", 0.1526, 0.6168, 0.8559], ["Ta", 0.5331, 0.862, 0.9362], ["O", 0.7226, 0.8293, 0.6796], ["Ta", 0.4382, 0.5737, 0.773], ["O", 0.3465, 0.8116, 0.9175], ["Ta", 0.6411, 0.6625, 0.6549], ["Ta", 0.288, 0.4785, 0.6568], ["O", 0.1566, 0.3048, 0.9614], ["O", 0.9795, 0.4836, 0.8672], ["O", 0.108, 0.1603, 0.7204], ["O", 0.278, 0.3391, 0.6803], ["Ta", 0.6516, 0.2427, 0.7121], ["O", 0.9001, 0.1079, 0.6857], ["Ta", 0.1538, 0.1494, 0.9345], ["In", 0.9912, 0.9475, 0.8278], ["O", 0.6324, 0.7251, 0.7515], ["Ta", 0.8261, 0.5131, 0.6572], ["O", 0.826, 0.8984, 0.8028], ["Ta", 0.3471, 0.0598, 0.8196], ["Ta", 0.1974, 0.6828, 0.9394], ["O", 0.9276, 0.3151, 0.8094], ["Ta", 0.1639, 0.6862, 0.6592], ["O", 0.0536, 0.5017, 0.9633], ["O", 0.4722, 0.6238, 0.6763], ["O", 0.8826, 0.3668, 0.9168], ["O", 0.1875, 0.5006, 0.9203], ["O", 0.1965, 0.0511, 0.8398], ["O", 0.4824, 0.5293, 0.6307], ["O", 0.5371, 0.4897, 0.9595], ["O", 0.3502, 0.6975, 0.9636], ["O", 0.1643, 0.5194, 0.6755], ["O", 0.5273, 0.4682, 0.7816], ["Ta", 0.7248, 0.652, 0.8761], ["O", 0.62, 0.2984, 0.9633], ["O", 0.7893, 0.2064, 0.7232], ["O", 0.3624, 0.1772, 0.6327], ["O", 0.802, 0.1197, 0.6308], ["O", 0.7513, 0.5015, 0.8632], ["O", 0.7012, 0.5627, 0.6775], ["O", 0.5206, 0.9911, 0.9604], ["O", 0.5092, 0.0402, 0.6317], ["Ta", 0.0389, 0.8126, 0.8926], ["O", 0.2474, 0.8533, 0.7498], ["O", 0.2631, 0.0342, 0.7049], ["O", 0.0504, 0.8313, 0.796], ["O", 0.0399, 0.0221, 0.9616], ["O", 0.0546, 0.5757, 0.7683], ["O", 0.1603, 0.7965, 0.9633], ["O", 0.2528, 0.4684, 0.7907], ["O", 0.2803, 0.8085, 0.6869], ["O", 0.6887, 0.7968, 0.8664], ["O", 0.2883, 0.5666, 0.8682], ["In", 0.7032, 0.1748, 0.8134], ["O", 0.4756, 0.6671, 0.9195], ["O", 0.499, 0.8844, 0.7249], ["Ta", 0.5132, 0.1884, 0.6522], ["Ta", 0.3731, 0.9457, 0.7176], ["O", 0.4792, 0.2735, 0.686], ["O", 0.3732, 0.5767, 0.7378], ["O", 0.6685, 0.3907, 0.7349], ["O", 0.7876, 0.6375, 0.6301], ["Ta", 0.7402, 0.9932, 0.8676], ["Ta", 0.297, 0.2185, 0.7071], ["O", 0.9782, 0.0009, 0.6335], ["O", 0.0351, 0.2004, 0.9157], ["O", 0.1266, 0.9935, 0.909]]}, "definitions": "The barrier for holes is the channel's valence edge less the insulator's, and that for electrons is the insulator's conduction edge less the channel's. By our own rule, the glass's valence edge passes over one filled level for every 20 anions, which in oxides usually puts it 0.2 to 0.7 eV under the highest, and with nitrogen can put it further. Its conduction edge passes over up to as many empty levels that are spread over fewer than ten atoms.", "run_times": ["r²SCAN and HSE06 on the channel's crystal (4 atoms): 11 s on 16 vCPUs (Intel Xeon).", "melt, quench and vibrations of the glass with PET-MAD, 6 runs (102 atoms): 977 to 1,163 s each on 4 vCPUs (Intel Xeon).", "r²SCAN relaxation of the glass in the DFT code, 6 runs (102 atoms): 359 to 1,834 s each on 16 vCPUs (Intel Xeon).", "levels of the glass in the DFT code, once with HSE06 and twice with dielectric-dependent PBE0, 6 runs (102 atoms): 379 to 1,268 s each on 16 vCPUs (Intel Xeon).", "melt and quench of the insulator on the channel with PET-MAD, 10 runs (279 atoms): 822 to 1,448 s each on 16 vCPUs (AMD EPYC, Intel Xeon).", "r²SCAN relaxation of the stack in the DFT code, 10 runs (369 atoms): 423 to 1,060 s each on 16 vCPUs (Intel Xeon)."]}